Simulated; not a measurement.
{"formula": "CsK2AgO", "space_group": "P4/mmm", "property": "refractive index and optical absorption", "method": {"name": "r²SCAN+rVV10 by independent particles, moved to HSE06's gap, without excitons, local fields, phonons or spin–orbit coupling", "program": "dft", "known_error": "In our tests on 54 crystals with direct gaps over 1.2 eV, it missed the refractive index measured below the gap by 3% on average, while Abbe numbers were about a quarter too high, and absorption near the edge was often only half the measured."}, "notes": ["The onsets share the error of HSE06's gap. In our tests on 80 compounds of Cu or Ag, HSE06 missed the measured gap by 0.35 eV on average, and was usually too narrow.", "The remaining notes are on the crystal's structure and ground state.", "r²SCAN+rVV10 puts Cu's and Ag's filled d levels too high, so such a compound's gap is typically 0.6 to 1.1 eV too narrow, and can close."], "caution": "Some of these results are doubtful; see the notes after them.", "structure": {"cell": {"a": 5.28, "c": 5.791}, "sites": [["Cs", "1a", 0, 0, 0], ["K", "2e", 0, 0.5, 0.5], ["Ag", "1c", 0.5, 0.5, 0], ["O", "1b", 0, 0, 0.5]], "relaxed_in": "r²SCAN+rVV10", "starting_structure": "a calculated one from the Alexandria database"}, "values": {"refractive_index_at_long_wavelengths": 2.15, "electronic_permittivity": 4.61, "refractive_index_at_589_nm": 2.36, "refractive_index_at_589_nm_by_polarisation": {"across c": 2.32, "along c": 2.43}, "birefringence_at_long_wavelengths": 0.038, "birefringence_at_589_nm": 0.102, "abbe_number": null, "onset_of_direct_absorption_at_1_per_μm_eV": 1.39, "onset_above_band_gap_eV": 0.5, "onset_of_direct_absorption_at_10_per_μm_eV": 2.83, "direct_absorption_at_589_nm_per_μm": 6.6, "efficiency_of_an_ideal_solar_cell_0.5_μm_thick_by_direct_absorption_percent": 21.3}, "ground_state": {"method": "r²SCAN+rVV10", "program": "dft", "energy_above_hull_meV_per_atom": 120, "magnetic_order": "none"}, "notes_on_the_results": {"notes": ["Every transition is moved up by 0.76 eV, which makes the least direct gap 1.10 eV, as in HSE06. The band gap in HSE06 is 0.89 eV, and without phonons nothing is absorbed between the two.", "The transition across r²SCAN+rVV10's least direct gap, at X, is weak: its Kane energy 2|p|²/m is 0.07 eV, as a mean over polarisations (0.00 across c and 0.21 along c). The first transition at that point whose mean Kane energy is 1 eV or more lies 1.74 eV higher.", "Some polarisation reaches 1 per μm at 1.10 eV, and at 1.41 eV all of them do, a spread of 0.31 eV. By axis, it is first reached at 1.41 eV across c and 1.10 eV along c.", "Up to 8 eV, the mean ε₂, smoothed by 0.1 eV, has peaks of 6.9 at 3.3 eV, 3.7 at 4.7 eV and 2.4 at 7.4 eV.", "Light of 589 nm lies above the direct gap, so the index there is the real part of a complex one, which we haven't tested and which can change fast with the wavelength. The mean index rises by 0.1060 from 656 to 486 nm, for an Abbe number of 12.8, which doesn't count, since the crystal absorbs at or near those wavelengths.", "Sunlight (AM1.5G) offers 52.1 mA/cm² above the band gap of 0.89 eV, of which a film 500 nm thick on a mirror, with no reflection at its front, absorbs 38.9 by direct transitions. With only the radiative loss of a perfect absorber with that gap, a film's efficiency would be 21.3%. That is as uncertain as the absorption near the edge.", "The shift exceeds the gap that it corrects, so the strength of the absorption near the edge is uncertain."]}, "run_times": {"this_property": ["HSE06 single point with band energies (5 atoms, 5×5×5 k-mesh, bands at 3 k-points): 26 s on 16 vCPUs (Intel Xeon).", "HSE06 single point (5 atoms, 5×5×5 k-mesh): 9 s on 16 vCPUs (Intel Xeon).", "r²SCAN+rVV10 single point with independent-particle optics (5 atoms, 192 k-points, 48-point k-mesh for the optics, 55 bands, k·p interpolation between the k-points): 28 s on 4 vCPUs (Intel Xeon).", "r²SCAN+rVV10 single point with independent-particle optics (5 atoms, 192 k-points, 1 k-point for the optics, 8 empty bands): 16 s on 4 vCPUs (Intel Xeon).", "Together these used 12 vCPU-minutes."]}}